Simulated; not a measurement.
{"material": "amorphous SiO₂/largely crystalline HfO₂ with an oxide layer of 75% Ti and 25% Y", "family": "dipole layers between amorphous silica and largely crystalline hafnia", "design": {"dopant": "Ti", "codopant": "Y", "share": 25}, "added_cations_1e14_per_cm2": {"Ti": 5.44, "Y": 1.81}, "method": "Learned potentials made this structure. NEP89 quenched the two films, and PET-MAD relaxed them, and then, with every mass set to 25 u, melted the middle of the stack at 5000 K, held it at 3200 K for 4.5 ps, cooled it to 1400 K in 9 ps and then to 100 K, and relaxed it. r²SCAN at 500 eV (PAW, Γ point, dipole correction) then relaxed it for up to 12 steps, towards 0.12 eV/Å. Atoms tagged 0 stayed where the potentials put them, and those tagged 2 moved as one body. The undoped stacks' and crystalline oxides' values were calculated beforehand in the DFT code, with the same PAW files. A threshold shift is the vacuum step of a blank, which is the same stack with a layer of HfO₂, less this stack's.", "check_against_measurements": "This method missed its check: for six elements, differences between mean shifts were 0.32 V off, where 0.25 was allowed and predicting no change gives 0.44. That supports a large change's direction, and not its size. The other quantities are unchecked. Measured with Ti alone, in other stacks: about +0.25 V for 1 nm of its oxide (Maeng et al., Applied Physics Letters 96, 082905, 2010). Measured with Y alone, in other stacks: −0.14 V for 0.1 nm of its oxide, and −0.22 V for 0.7 nm (Zheng et al., IEEE Transactions on Electron Devices, 2022).", "limits": "There is no silicon channel, gate metal or fixed charge, and the layer was put at the interface by hand. The potentials have no explicit long-range electrostatics. PET-MAD's energies favour large dipoles more than r²SCAN's do, so it probably exaggerates differences between layers. The slab's free faces can set its gap. The melt's height is fixed by an assumed volume for each oxide, which the added thickness mostly repeats.", "note": "This is one small glass. Its step scatters from glass to glass by 0.6 to 1.2 V, depending on the layer, so only the mean of many is a prediction. A state's shares are as the DFT code divides it among the atoms, and another division would give other shares.", "zero_of_the_shifts": "The blank only adds HfO₂ to HfO₂, which should shift nothing, yet its vacuum step lies 0.26 ± 0.05 V from that of the stack with no layer, for an unknown cause. So the zero of these shifts is unsure by about that much, and those from the blank were mostly more negative than the measured ones. This layer's mean shift is negative from the blank and positive from the stack with no layer, so the calculation doesn't show which way it moves a threshold.", "threshold_shift_of_all_cells_V": {"mean": -0.105, "standard_error": 0.063, "cells": 127, "mean_from_the_stack_with_no_layer": 0.158}, "r2SCAN": {"vacuum_step_hafnia_less_silica_eV": -2.46, "slab_gap_eV": 1.898, "highest_filled_state_shares": {"O": 0.96, "Si": 0.03, "Hf": 0.0, "Ti": 0.0, "Y": 0.01}, "lowest_empty_state_shares": {"O": 0.2, "Si": 0.01, "Hf": 0.03, "Ti": 0.76, "Y": 0.0}, "threshold_shift_V": 0.758, "largest_force_left_eV_per_angstrom": 0.08, "dopants": {"Ti": {"effective_coordination_number": 4.13, "oxygen_bond_angstrom": 1.857, "share_of_its_oxygens_on_Si": 0.58, "share_of_its_oxygens_on_Hf": 0.42}, "Y": {"effective_coordination_number": 4.21, "oxygen_bond_angstrom": 2.2, "share_of_its_oxygens_on_Si": 0.7, "share_of_its_oxygens_on_Hf": 0.2}}, "Si_O_Si_bridges": 39, "oxygens_on_one_Si": 18, "O_O_bonds": 0}, "structure_from_the_learned_potentials": {"cell_angstrom": [10.5, 10.5, 29.0], "elements": "O O O O O Si Si Si Si O Si Si O O O O O O O O Si Si O O Si Si O O O O Si O O Si Si O O Si O O Si Si Si Si O Si O O O O O O Si Si O O O Si O O O O O Si O O O O O Si O O Hf O Hf Hf Hf Hf O O O O O O O O O O O Hf O O O O O O O O O O O O O O Hf Hf Hf O O O O O Hf Hf Hf O O O O O Hf Hf Hf Hf Hf Hf O Hf O Hf Hf O O O O O Hf Hf O O Hf O O O Ti Ti O O O O O Y Ti O O O O Ti Y Ti O Ti O O O O O", "tags": "01101001111001001110010101100011110000111111101110000111000000000011100122111121112121122122212112121221121221212121121212212222112211112122211211111111111111111111111", "positions_angstrom": [[1.5, 6.109, 8.662], [2.49, 2.644, 12.564], [5.897, 7.103, 16.209], [9.453, 1.032, 5.335], [2.549, 7.99, 12.22], [4.208, 8.184, 6.34], [9.647, 2.476, 6.13], [2.8, 8.243, 10.682], [2.634, 2.476, 14.174], [3.8, 9.565, 10.619], [7.033, 4.253, 9.541], [3.072, 6.487, 8.529], [7.533, 4.379, 8.032], [10.092, 4.976, 12.342], [8.498, 3.562, 5.717], [2.8, 2.696, 7.654], [2.34, 1.51, 10.006], [8.226, 10.035, 12.309], [5.987, 5.979, 13.913], [9.347, 2.106, 7.693], [7.524, 4.675, 6.445], [9.752, 6.572, 12.024], [7.769, 8.031, 7.774], [3.475, 3.803, 10.478], [6.704, 9.218, 7.804], [0.394, 7.227, 9.09], [7.923, 9.029, 14.899], [3.265, 4.152, 5.57], [8.193, 6.123, 6.061], [9.105, 8.671, 5.534], [2.25, 2.819, 10.972], [6.321, 0.454, 13.853], [8.897, 0.565, 9.881], [7.804, 10.3, 13.858], [9.963, 10.041, 5.847], [0.976, 9.902, 5.327], [5.645, 8.907, 6.619], [2.952, 1.328, 8.519], [6.26, 0.463, 10.829], [1.249, 1.698, 14.566], [7.598, 5.812, 13.835], [5.099, 7.066, 14.75], [7.86, 0.673, 11.167], [5.076, 3.884, 10.82], [9.922, 6.834, 10.379], [2.338, 2.895, 6.098], [8.151, 6.546, 12.529], [3.539, 6.93, 10.018], [7.966, 4.221, 14.086], [3.351, 7.867, 7.694], [0.69, 3.065, 5.966], [9.98, 10.101, 7.469], [4.397, 5.188, 6.208], [5.083, 10.255, 9.909], [5.891, 9.066, 9.177], [5.331, 3.528, 12.353], [5.934, 4.643, 6.005], [2.359, 10.478, 5.942], [3.961, 5.355, 7.777], [3.424, 9.337, 5.52], [2.252, 0.192, 7.574], [2.692, 1.472, 5.348], [4.458, 0.77, 8.783], [8.807, 7.499, 6.667], [10.143, 7.243, 7.53], [4.354, 6.725, 5.593], [1.382, 8.406, 9.747], [8.476, 4.262, 10.28], [5.928, 5.235, 10.285], [9.003, 0.622, 8.25], [7.481, 0.161, 7.821], [3.573, 6.516, 14.997], [3.919, 4.985, 23.244], [5.069, 3.234, 23.669], [8.143, 8.406, 19.555], [5.694, 3.093, 18.21], [0.281, 6.701, 18.077], [0.371, 10.362, 18.226], [10.319, 3.244, 23.673], [1.298, 8.496, 18.151], [1.456, 4.841, 17.926], [9.195, 7.952, 17.419], [2.627, 3.242, 23.62], [1.527, 1.595, 18.028], [5.39, 4.986, 21.855], [9.269, 3.293, 19.741], [9.273, 4.965, 17.732], [5.389, 8.487, 21.852], [10.316, 10.243, 23.668], [5.403, 10.269, 18.267], [7.874, 10.242, 23.618], [7.916, 8.491, 21.661], [5.39, 1.489, 21.85], [4.071, 1.754, 14.475], [2.624, 10.239, 23.615], [6.74, 6.801, 19.99], [2.586, 3.873, 15.087], [2.668, 1.494, 21.66], [4.328, 1.559, 17.982], [2.667, 8.493, 21.656], [0.002, 7.513, 13.049], [5.066, 10.238, 23.665], [5.064, 6.736, 23.667], [8.252, 2.102, 11.898], [5.373, 6.798, 18.299], [1.255, 10.244, 22.142], [2.945, 1.578, 19.517], [7.918, 4.99, 21.663], [10.315, 6.74, 23.669], [6.805, 10.174, 19.998], [7.872, 6.744, 23.618], [1.469, 6.664, 19.883], [6.508, 3.238, 22.143], [8.175, 1.386, 19.559], [1.258, 3.244, 22.144], [1.54, 10.312, 19.978], [6.564, 5.046, 18.19], [7.919, 1.493, 21.662], [6.814, 1.392, 18.12], [7.876, 3.241, 23.62], [2.843, 5.008, 19.522], [3.917, 8.487, 23.241], [9.167, 8.491, 23.246], [8.081, 5.02, 19.551], [6.504, 6.738, 22.144], [9.17, 4.99, 23.247], [2.623, 6.743, 23.611], [3.922, 1.488, 23.244], [9.312, 6.7, 19.647], [0.145, 3.203, 18.291], [6.506, 10.239, 22.143], [0.139, 8.493, 21.856], [4.094, 3.416, 19.565], [6.784, 3.172, 19.955], [2.828, 9.737, 14.866], [6.86, 3.339, 16.273], [9.171, 1.493, 23.247], [2.836, 8.514, 19.553], [0.14, 1.496, 21.856], [2.668, 4.988, 21.658], [1.253, 6.742, 22.14], [9.33, 10.04, 19.542], [9.871, 3.152, 16.116], [0.138, 4.992, 21.854], [8.383, 4.263, 16.045], [4.507, 10.205, 14.725], [6.836, 8.496, 17.977], [3.928, 5.348, 17.56], [1.192, 6.527, 16.112], [1.506, 3.272, 19.983], [9.53, 1.476, 18.001], [1.794, 7.966, 14.146], [2.602, 5.352, 16.156], [5.083, 8.496, 14.066], [4.007, 6.678, 19.815], [8.767, 0.99, 14.472], [3.991, 10.294, 19.769], [10.244, 1.331, 15.468], [6.236, 2.624, 13.972], [9.543, 3.509, 11.457], [0.125, 10.279, 16.222], [7.746, 7.91, 16.271], [4.224, 8.482, 18.083], [0.677, 3.178, 10.756], [6.064, 2.953, 9.818], [8.23, 6.246, 15.359], [5.309, 10.191, 16.294]]}, "structure_after_r2SCAN": {"cell_angstrom": [10.5, 10.5, 29.0], "elements": "O O O O O Si Si Si Si O Si Si O O O O O O O O Si Si O O Si Si O O O O Si O O Si Si O O Si O O Si Si Si Si O Si O O O O O O Si Si O O O Si O O O O O Si O O O O O Si O O Hf O Hf Hf Hf Hf O O O O O O O O O O O Hf O O O O O O O O O O O O O O Hf Hf Hf O O O O O Hf Hf Hf O O O O O Hf Hf Hf Hf Hf Hf O Hf O Hf Hf O O O O O Hf Hf O O Hf O O O Ti Ti O O O O O Y Ti O O O O Ti Y Ti O Ti O O O O O", "tags": "01101001111001001110010101100011110000111111101110000111000000000011100122111121112121122122212112121221121221212121121212212222112211112122211211111111111111111111111", "positions_angstrom": [[1.5, 6.109, 8.662], [2.191, 2.788, 12.357], [5.615, 7.039, 15.814], [9.453, 1.032, 5.335], [2.344, 8.062, 12.153], [4.208, 8.184, 6.34], [9.647, 2.476, 6.13], [2.727, 8.282, 10.637], [2.398, 2.408, 13.905], [3.777, 9.572, 10.62], [6.871, 4.319, 9.478], [3.072, 6.487, 8.529], [7.533, 4.379, 8.032], [10.014, 5.03, 12.265], [8.498, 3.562, 5.717], [2.8, 2.696, 7.654], [2.264, 1.544, 9.964], [8.183, 10.007, 12.162], [5.743, 5.978, 13.512], [9.347, 2.106, 7.693], [7.524, 4.675, 6.445], [9.605, 6.602, 11.873], [7.769, 8.031, 7.774], [3.239, 3.952, 10.274], [6.704, 9.218, 7.804], [0.394, 7.24, 9.031], [7.692, 8.95, 14.61], [3.265, 4.152, 5.57], [8.193, 6.123, 6.061], [9.105, 8.671, 5.534], [2.039, 2.939, 10.761], [6.121, 0.389, 13.532], [8.928, 0.581, 9.866], [7.598, 10.264, 13.645], [9.963, 10.041, 5.847], [0.976, 9.902, 5.327], [5.645, 8.907, 6.619], [2.952, 1.328, 8.519], [6.236, 0.52, 10.738], [1.027, 1.598, 14.283], [7.344, 5.789, 13.465], [4.825, 7.032, 14.349], [7.83, 0.686, 11.073], [4.838, 4.003, 10.625], [9.878, 6.838, 10.264], [2.338, 2.895, 6.098], [7.97, 6.545, 12.218], [3.492, 6.957, 10.031], [7.729, 4.198, 13.686], [3.351, 7.867, 7.694], [0.69, 3.065, 5.966], [9.98, 10.101, 7.469], [4.397, 5.188, 6.208], [5.061, 10.238, 9.886], [5.885, 9.052, 9.176], [5.042, 3.612, 12.154], [5.934, 4.643, 6.005], [2.359, 10.478, 5.942], [3.961, 5.355, 7.777], [3.424, 9.337, 5.52], [2.252, 0.192, 7.574], [2.692, 1.472, 5.348], [4.458, 0.77, 8.783], [8.807, 7.499, 6.667], [10.143, 7.243, 7.53], [4.354, 6.725, 5.593], [1.349, 8.446, 9.663], [8.234, 4.354, 10.359], [5.744, 5.332, 10.139], [9.003, 0.622, 8.25], [7.481, 0.161, 7.821], [3.309, 6.473, 14.636], [3.643, 4.875, 22.795], [4.793, 3.124, 23.22], [7.9, 8.289, 19.13], [5.441, 2.983, 17.767], [0.003, 6.599, 17.681], [0.11, 10.222, 17.798], [10.043, 3.133, 23.224], [1.048, 8.38, 17.738], [1.172, 4.748, 17.514], [8.927, 7.885, 17.094], [2.351, 3.131, 23.171], [1.253, 1.478, 17.575], [5.114, 4.875, 21.406], [8.992, 3.156, 19.254], [8.984, 4.908, 17.318], [5.113, 8.376, 21.404], [10.04, 10.132, 23.219], [5.151, 10.168, 17.859], [7.598, 10.131, 23.17], [7.64, 8.38, 21.212], [5.114, 1.378, 21.401], [3.844, 1.676, 14.113], [2.349, 10.128, 23.167], [6.476, 6.693, 19.559], [2.369, 3.758, 14.866], [2.393, 1.383, 21.212], [4.074, 1.45, 17.55], [2.391, 8.382, 21.207], [-0.291, 7.619, 12.918], [4.79, 10.127, 23.217], [4.788, 6.625, 23.219], [8.138, 2.118, 11.822], [5.097, 6.704, 17.89], [0.979, 10.133, 21.694], [2.676, 1.482, 19.062], [7.642, 4.879, 21.214], [10.039, 6.629, 23.22], [6.54, 10.079, 19.562], [7.597, 6.634, 23.17], [1.193, 6.552, 19.46], [6.232, 3.127, 21.694], [7.927, 1.276, 19.095], [0.982, 3.134, 21.696], [1.263, 10.212, 19.541], [6.264, 4.948, 17.774], [7.643, 1.382, 21.213], [6.572, 1.298, 17.676], [7.6, 3.131, 23.171], [2.576, 4.91, 19.087], [3.641, 8.376, 22.792], [8.892, 8.38, 22.798], [7.796, 4.917, 19.11], [6.228, 6.627, 21.695], [8.895, 4.879, 22.798], [2.347, 6.632, 23.163], [3.646, 1.377, 22.795], [9.043, 6.577, 19.276], [-0.104, 3.104, 17.834], [6.23, 10.128, 21.694], [-0.137, 8.382, 21.408], [3.821, 3.316, 19.108], [6.512, 3.066, 19.515], [2.647, 9.733, 14.764], [6.647, 3.265, 15.868], [8.895, 1.382, 22.799], [2.581, 8.417, 19.119], [-0.135, 1.386, 21.408], [2.392, 4.877, 21.21], [0.977, 6.631, 21.691], [9.058, 9.96, 19.105], [9.69, 3.137, 15.72], [-0.137, 4.881, 21.406], [8.172, 4.191, 15.621], [4.286, 10.162, 14.396], [6.56, 8.378, 17.6], [3.633, 5.302, 17.17], [0.905, 6.47, 15.749], [1.237, 3.16, 19.54], [9.285, 1.348, 17.457], [1.463, 8.066, 14.027], [2.342, 5.314, 15.774], [4.826, 8.471, 13.693], [3.736, 6.588, 19.409], [8.48, 0.966, 14.338], [3.71, 10.2, 19.346], [10.03, 1.229, 15.228], [6.062, 2.553, 13.584], [9.419, 3.566, 11.375], [-0.074, 10.086, 15.798], [7.465, 7.811, 15.927], [3.962, 8.396, 17.659], [0.475, 3.288, 10.471], [5.855, 3.044, 9.684], [7.962, 6.18, 15.006], [5.204, 10.093, 15.906]]}, "run_times": ["melt and quench of 2 cells with the learned potential PET-MAD, 64 runs (167 atoms): 3,027 to 7,310 s each on 4 vCPUs (AMD EPYC, Intel Xeon).", "r²SCAN relaxation, 128 runs (167 atoms): 113 to 884 s each on 16 vCPUs (AMD EPYC, Intel Xeon).", "HSE06 single point, 4 runs (167 atoms): 478 to 940 s each on 16 vCPUs (AMD EPYC, Intel Xeon)."]}